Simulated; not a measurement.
{"formula": "Zr6ZnIn", "space_group": "P4/mmm", "property": "Bader charges", "method": {"name": "r²SCAN, with Bader's analysis of the density", "program": "our DFT code", "known_error": "In our tests on over 100 crystals, our DFT code's and VASP's mean charges of an element differed by 0.01 e in the median, and by about 0.3 e at most, in perchlorates, where our DFT code's match a calculation with all the electrons."}, "notes": ["Sites are numbered by element in the order of the structure's list, and are given only where an element's atoms differ by 0.05 e or more.", "A Bader charge is not an oxidation state: in a salt it's usually smaller, and in an alloy it also counts how the atoms share the space.", "Our own script averages the atoms' charges, and gives any maximum of the density on a bond between two like atoms of a non-metal or metalloid to those atoms.", "Electrons between the atoms, as in an electride, count as an atom's unless the density has a maximum there."], "values": {"mean_charges_e": {"Zr": 0.48, "Zn": -1.37, "In": -1.51}, "charges_of_unlike_sites_e": {"Zr1": 0.38, "Zr2": 0.56, "Zr3": 0.48}, "mean_basin_volumes_Å3": {"Zr": 19.9, "Zn": 23.1, "In": 28.3}}, "structure": {"cell": {"a": 4.41, "c": 8.79}, "sites": [["Zr", "1a", 0, 0, 0], ["Zr", "1b", 0, 0, 0.5], ["Zr", "4i", 0, 0.5, 0.2428], ["Zn", "1c", 0.5, 0.5, 0], ["In", "1d", 0.5, 0.5, 0.5]], "relaxed_in": "r²SCAN", "starting_structure": "a calculated one from the Alexandria database"}, "ground_state": {"method": "r²SCAN", "program": "our DFT code", "energy_above_hull_meV_per_atom": 17, "magnetic_order": "none"}, "run_times": {"this_property": ["Our DFT code, r²SCAN single point with Bader charges (8 atoms, 512 k-points): 28 s on 4 vCPUs (AMD EPYC)."]}}